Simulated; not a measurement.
{"formula": "V2MoAl", "space_group": "P4/mmm", "property": "orbital make-up of the electronic states", "method": {"name": "r²SCAN, with Löwdin's projections of the states", "program": "our DFT code", "known_error": "In our tests on 61 crystals, our DFT code and VASP agreed within 0.05 eV on a centre and 1 point on a share nine times in ten, but another choice of orbitals often changes a share by 10 to 60% of itself, and typically moves a centre by 0.1 eV, or by 0.3 for an early metal's d and 0.7 for a metal's p."}, "notes": ["Our DFT code projects the states on free atoms' orbitals, made orthogonal by Löwdin's method, and our own script averages over energy, so counts and shares are approximate.", "A shell's centre is the mean energy of the middle 80% of its filled states, over all its element's atoms, and its marks are the means around their 10% and 90% points. Its count includes its share of the bonds, so a formally empty shell has one too.", "Energies are from the Fermi level, and states are counted down to −17 eV. A shell may have gaps between its marks, so its centre is a mean and needn't be a level. Weight in a distant band can pull a mark far out, and the centre too.", "Densities of states are of both spins, and are converged to about 5%, except beside narrow peaks and in dips. Those at the Fermi level are averaged over about 0.1 eV, so beside a steep edge they take in its tail.", "The rest of the states lies in shells that aren't named, such as most elements' outer s, or in no orbital, as between the atoms. Most metals' empty p shells aren't projected on, so their neighbours' counts and shares take in part of that weight.", "The remaining notes are on the crystal's structure and ground state.", "r²SCAN can give a metal moments that are too large, or that the real one lacks, and can choose the wrong order."], "values": {"filled_shells": {"V 3d": {"electrons_per_atom": 3.9, "centre_eV": -1.86, "lower_mark_eV": -3.8, "upper_mark_eV": -0.5}, "Mo 4d": {"electrons_per_atom": 5.4, "centre_eV": -2.42, "lower_mark_eV": -4.2, "upper_mark_eV": -1.0}, "Al 3p": {"electrons_per_atom": 2.5, "centre_eV": -2.97, "lower_mark_eV": -5.5, "upper_mark_eV": -1.0}}, "states_at_the_fermi_level_per_eV_per_atom": 0.7, "mean_states_per_eV_per_atom_in_ranges_from_the_fermi_level": {"−1.5 to 0 eV": 0.89, "−0.3 to 0 eV": 0.6, "0 to 0.3 eV": 0.67, "0 to 1.5 eV": 0.91}, "shares_at_the_fermi_level_percent": {"V 3d": 73, "Mo 4d": 15, "Al 3p": 3, "the rest": 9}, "states_at_the_fermi_level_per_eV_per_atom_of_its_element": {"V 3d": 1.02, "Mo 4d": 0.41, "Al 3p": 0.085}}, "structure": {"cell": {"a": 4.23, "c": 3.214}, "sites": [["V", "2e", 0, 0.5, 0.5], ["Mo", "1a", 0, 0, 0], ["Al", "1c", 0.5, 0.5, 0]], "relaxed_in": "r²SCAN", "starting_structure": "a calculated one from the Alexandria database"}, "ground_state": {"method": "r²SCAN", "program": "our DFT code", "energy_above_hull_meV_per_atom": 54, "magnetic_order": "antiferromagnetic"}, "notes_on_the_results": {"notes": ["Within 1.5 eV of the Fermi level the density of states, per eV and atom and averaged over about 0.1 eV, is highest (1.52) at +0.90 eV. It stays above half of that from +0.63 to +1.33 eV. Within 1.5 eV of the Fermi level it is lowest (0.53) at −0.30 eV.", "The remaining notes are on the crystal's structure and ground state.", "Another structure of this formula, one from OQMD in space group Ama2, lies 9 meV per atom below the crystal."]}, "run_times": {"this_property": ["Our DFT code, r²SCAN single point with density of states (8 atoms, 486 k-points, 2,560-point k-mesh for the density of states, spin-polarised): 9 s on 16 vCPUs (AMD EPYC)."]}}